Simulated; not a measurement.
{"formula": "LiTiSi2O6", "space_group": "C2/c", "property": "Bader charges", "method": {"name": "r²SCAN+U (U = 1.4 eV on Ti), with Bader's analysis of the density", "program": "our DFT code", "known_error": "In our tests on over 100 crystals, our DFT code's and VASP's mean charges of an element differed by 0.01 e in the median, and by about 0.3 e at most, in perchlorates, where our DFT code's match a calculation with all the electrons."}, "notes": ["Sites are numbered by element in the order of the structure's list, and are given only where an element's atoms differ by 0.05 e or more.", "A Bader charge is not an oxidation state: in a salt it's usually smaller, and in an alloy it also counts how the atoms share the space.", "Our own script averages the atoms' charges, and gives any maximum of the density on a bond between two like atoms of a non-metal or metalloid to those atoms.", "The remaining notes are on the crystal's structure and ground state.", "The measured crystal that matches it was made under high pressure, and may be only metastable at normal pressure.", "r²SCAN+U can choose the wrong magnetic order, or give one to a crystal that really has none.", "A U can give moments to a compound with one d electron that really has none, as it does the metal SrVO₃, and VO₂, whose ions really pair."], "caution": "The crystal's structure or ground state is in some doubt; see the notes after the results.", "structure": {"cell": {"a": 9.617, "b": 8.879, "c": 5.335, "beta": 109.93}, "sites": [["Li", "4e", 0, 0.2503, 0.25], ["Ti", "4e", 0, 0.5987, 0.25], ["Si", "8f", 0.1992, 0.088, 0.7266], ["O", "8f", 0.1193, 0.4159, 0.1586], ["O", "8f", 0.1255, 0.2513, 0.6558], ["O", "8f", 0.1433, -0.0079, 0.4498]], "relaxed_in": "r²SCAN+U (U = 1.4 eV on Ti)", "starting_structure": "a measured one from the Crystallography Open Database"}, "values": {"mean_charges_e": {"Li": 0.92, "Ti": 2.11, "Si": 3.34, "O": -1.62}, "charges_of_unlike_sites_e": {"O1": -1.58, "O2": -1.57, "O3": -1.7}, "mean_basin_volumes_Å3": {"Li": 3.5, "Ti": 8.1, "Si": 2.7, "O": 15.0}}, "ground_state": {"method": "r²SCAN+U", "program": "our DFT code", "energy_above_hull_meV_per_atom": 0, "magnetic_order": "ferromagnetic", "kind_of_order_is_decided_in_this_method": false}, "notes_on_the_results": {"notes": ["The remaining notes are on the crystal's structure and ground state.", "The magnetic order is undecided, since the lowest states are too close to rank with confidence."]}, "run_times": {"this_property": ["Our DFT code, r²SCAN+U single point with Bader charges (20 atoms, 240 k-points, spin-polarised): 30 s on 16 vCPUs (AMD EPYC)."]}}